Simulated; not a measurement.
{"formula": "PtSi", "space_group": "Cmcm", "property": "electron–phonon coupling and superconductivity", "method": {"name": "Harmonic phonons and their coupling to the electrons by linear response in r²SCAN, without spin–orbit coupling, and then the isotropic Eliashberg equations, with an assumed μ* of 0.13, the conventional value (arXiv:cond-mat/9604124), which we take at the phonons' root mean square energy", "program": "dft", "known_error": "In our tests on 39 superconductors it gave 0.3 to 5.5 times the measured transition temperature, and typically 1.3 times, on 20 its λ was typically 1.5 times the value inferred from experiment, and a few metals that hardly superconduct, or don't, got transitions of up to 12 K."}, "notes": ["The mesh of phonons stands for a supercell 11 Å wide. The electrons' smearing of 0.4 eV, with which the phonons were calculated, can hide a weak charge-density wave. For the sums over the Fermi surface, the phonons and their coupling were interpolated onto a much denser mesh.", "Spin–orbit coupling is left out, which may matter with Pt.", "Our own script gets the gap at 0 K, which is Δ and not 2Δ, from the isotropic transition by Mitrović's fit, the coherence length from that gap, and the penetration depth from λ and the plasma energy, as means over directions for a crystal without defects."], "caution": "Some of these results are doubtful; see the notes after them.", "values": {"electron_phonon_coupling_lambda": 0.45, "lambda_by_the_element_that_moves": {"Pt": 0.29, "Si": 0.16}, "three_lowest_branches_share_of_lambda_percent": 50, "most_strongly_coupled_share_of_the_zone_that_gives_half_of_lambda_percent": 36, "superconducting_temperature_K": 0.52, "superconducting_temperature_at_other_mu_star_K": {"0.10": 1.0, "0.16": 0.23}, "superconducting_temperature_anisotropic_K": 0.69, "superconducting_temperature_by_mcmillans_formula_K": 0.69, "superconducting_temperature_by_allen_and_dynes_formula_K": 0.7, "superconducting_gap_meV": 0.078, "london_penetration_depth_nm": 56, "coherence_length_nm": 1200, "sommerfeld_coefficient_with_phonon_enhancement_mJ_per_K2_per_mol_of_formula_units": 1.7, "states_of_both_spins_at_fermi_level_per_eV_per_atom": 0.25, "plasma_energy_eV": 4.3, "root_mean_square_fermi_speed_1e6_m_per_s": 0.67, "coupling_weighted_logarithmic_mean_phonon_energy_meV": 14, "coupling_weighted_root_mean_square_phonon_energy_meV": 24, "lambda_times_mean_square_phonon_energy_meV2": 270, "phonon_energy_below_which_half_of_lambda_lies_meV": 12, "highest_phonon_energy_meV": 54}, "measured": ["Measured on PtSi (Pnma): plasma energy 3.69 eV (film, IR ellipsometry).", "Measured on PtSi (B31, Pnma): superconducting temperature 0.88 K."], "structure": {"cell": {"a": 3.233, "b": 8.591, "c": 4.631}, "sites": [["Pt", "4c", 0, 0.1002, 0.25], ["Si", "4c", 0, 0.8049, 0.25]], "relaxed_in": "r²SCAN", "starting_structure": "a calculated one from the Alexandria database"}, "ground_state": {"method": "r²SCAN", "program": "dft", "energy_above_hull_meV_per_atom": 73, "magnetic_order": "none"}, "notes_on_the_results": {"notes": ["The density of states is averaged over much less than 0.1 eV, and a mean over that range differs from it.", "The anisotropic transition temperature is from equations that let the gap vary over the Fermi surface, and follow the density of states away from the Fermi level. At a quarter of that temperature, the middle 90% of the states at the Fermi level have gaps of 0.050 to 0.125 meV, a spread of 77% of their mean. With a transition under 1 K, that spread is unsure, and isn't among the values.", "With an eighth of the points on the mesh for the Fermi surface, λ comes out within 1%, and the transition within 0.1 K. The full mesh's density of states is within 3% of the converged one. The phonons' own mesh wasn't refined.", "The remaining notes are on the crystal's structure and ground state.", "The crystal lies 73 meV per atom above another structure of this formula, a measured one (COD 2106969) in space group Pnma."]}, "run_times": {"this_property": ["r²SCAN single point (4 atoms, 144 k-points): 7 s on 4 vCPUs (Intel Xeon).", "r²SCAN relaxation (4 atoms, 600 k-points, 7 steps): 19 s on 4 vCPUs (Intel Xeon).", "r²SCAN relaxation (4 atoms, 3,402 k-points, 6 steps): 9 s on 16 vCPUs (AMD EPYC).", "r²SCAN DFPT electron–phonon coupling with its ground state, Boltzmann resistivity and Eliashberg equations (4 atoms, 864 k-points, 32-point q-mesh, 16,384-point fine k- and q-mesh): 20 min on 60 vCPUs (Intel Xeon).", "Together these used 20 vCPU-hours."]}}